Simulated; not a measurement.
{"series": "Guests put into the same voids of amorphous Ni₆₀Nb₄₀, in which only the guest changes", "guest": "Na", "host": "amorphous Ni₆₀Nb₄₀", "what": "One extra Na atom, put in turn into each cell's roomiest void and the roomiest that lies 4.5 Å or more from that, and the lowest way that was found out of the place in which it comes to rest. That can be the site of a host atom, which it has pushed away. These are single hops, often uphill or with neighbours moving too, and not a path across the film.", "method": "Plane-wave PAW DFT in our DFT code, in neutral cells at the host's own lattice, with a Gaussian smearing of 0.1 eV and no vibrational terms. r²SCAN relaxed the atoms to about 0.025 eV/Å, and ran climbing-image elastic bands to 0.06, at the one k-point (¼, ¼, ¼) and without the program's default test that a top has only one unstable direction. Its energies are single points with a search for lower electronic states, on a shifted 2×2×2 mesh, with a smooth cutoff centred on 510 eV, and are extrapolated to no smearing. PBEsol and RPBE have the same structures, scaled to the host's volume in that functional, with no relaxation or search of their own, so a very low barrier can come out negative. They start from r²SCAN's state, or for a foreign guest from V to Ni afresh, with a moment on it.", "search": "The learned potential PET-MAD-S 1.6 let the guest fall, up to six times, to any lower state that it found within 2 Å or behind a barrier under 0.3 eV. It then pulled it in up to 16 directions until it rested in a well 2 Å or more away, and relaxed up to six of those paths. r²SCAN ran up to four of the lowest. From r²SCAN's start, another learned potential then made bands to up to 32 points around the guest, and r²SCAN ran up to three of the lowest. Where r²SCAN met a lower start, both searches proposed again from there, for up to six rounds in all. r²SCAN's lowest band from the last start that moves the guest 1.8 Å or more is given, with any that ends in a well preferred.", "definitions": "The solution energy is the cell's with the guest, less the host's and that of an atom of the guest's element. Where the host relaxed to a lower state once the guest was taken out, that state is the reference (host_settled_by_eV). The barrier is the path's top over its start, and the top over the element is the sum of those two. Any settling of the glass along the path counts in its top and end. An element's reference is its crystal, relaxed in each functional: body-centred cubic Na. A rate is (kT/h) exp(−barrier/kT), with that prefactor assumed, for a guest that is already at the start. It ignores the hop back, and so is no rate of diffusion. Neighbours lie within 0.45 Å of the sum of the two covalent radii. Charges and volumes are Bader's, and are null where the program warned of unstable basins at or beside the guest, and for Be, whose charges proved erratic. Moments are Hirshfeld's, and in a host that is otherwise no magnet a small one on the cell alone may be an artefact. atoms_near lists those within 3.6 Å of the guest, by their x, y and z from it in Å. band is at the one k-point, and gives each image's distance of the guest from its start in Å, and its energy in eV. Of the other bands, an unfinished one was usually stopped as too high, so its top is no saddle, and one to no well ends under 0.05 eV below its top. band's_warnings are the program's own codes. estimated_change_at_a_relaxed_volume_eV comes from the pressures and the bulk modulus, and isn't included in any value.", "lab_check": "This missed its check. In 16 scored cases in glasses of metals alone, the main method's mean barrier was on average 48% from the measured activation energy of diffusion (Hahn et al., 1987; Dörner and Mehrer, 1991; Sharma et al., 1994; Faupel et al., 2003; Rigoni et al., 2024), and too low in all, where our mark was 20%. So these single hops' barriers and rates shouldn't be taken for those of long-range diffusion. Changes between guests in one glass were off by a mean of 0.18 eV, or 65% of their measured size, and 8 of the 8 over 0.3 eV had the right sign. Ag's mean barrier in CuZr was 32% over a doubtful measurement that we had set aside beforehand. No solution energy was checked.", "known_errors": "Sites differ, so in nitrides and carbides a case's mean solution energy has a standard error of about 0.24 eV (34% of its typical size), and its mean barrier one of 0.23 eV (18%). In other hosts those are 0.16 eV (26%) and 0.18 eV (16%). A missed path leaves a barrier too high, and a missed site leaves a solution energy too high and usually its barrier too low. A settling of the glass that no run exposed counts as binding, and leaves a solution energy too low. The later rounds of the search lowered the first round's top by over 0.1 eV in 161 of 791 voids. In 5% of hops the motion across the top is chiefly the host's, so the barrier of the guest's own step may differ. In 15 cases, a search twice as hard from another seed moved 90 solution energies by a mean of 0.24 eV (31% of their mean size): 22 down and 14 up by over 0.1 eV, and at worst by 2.0. It moved 88 barriers by a mean of 0.29 eV (22% of their mean size): 22 down and 24 up by over 0.1 eV, and at worst by 2.5. It moved those 15 cases' mean barriers by a mean of 0.16 eV (12% of their mean size). Going from the one k-point to the mesh moved 1309 barriers of voids and vacancies by a mean of 0.05 eV (5% of their mean size), and a 3×3×3 mesh then moved 16 voids' barriers by a mean of 0.02 eV (1% of their mean size). VASP's r²SCAN, on the same structures, differed from 23 barriers by a mean of 0.005 eV (0.5% of their mean size). The test of a top's order left 13 voids' barriers unchanged, 12 of them in metallic glasses. Three more, in trial cells of nitrides, gave no comparison, as the repeat found a lower start. No larger cell was tried.", "the_host": {"cells": "3 periodic cells with no surface, chosen from four or five for a low energy and no strong Bragg peak, though so small a cell can be partly ordered or demixed. Learned potentials quenched them from the melt (NEP89, under 1 GPa, at about 1, 2 and 6 K/ps). The learned PET-MAD-S 1.6 annealed each briefly and kept whichever of 580 or more local disturbances, swaps of unlike atoms among them, lowered it, and r²SCAN relaxed it to about zero stress. Such a glass can still settle further, and a deposited film can be more porous, less pure or crystalline.", "atoms_in_a_cell": {"Nb": 40, "Ni": 60}, "in_r²SCAN_without_spin": {"density_g_cm3": 8.9, "one_cell's_rough_bulk_modulus_GPa": 210, "states_at_the_Fermi_level_per_eV_and_atom": 0.9, "mean_Bader_charges_e": {"Nb": 0.94, "Ni": -0.62}}}, "over_the_voids": {"solution_energy_eV": {"count": 6, "mean": {"r²SCAN": 2.65, "PBEsol": 2.75, "RPBE": 2.57}, "r²SCAN's_range": [1.71, 3.61], "r²SCAN's_standard_error": 0.27, "methods'_agreement_beyond_0.05_eV": {"on_each_member's_sign": {"agree": 6, "disagree": 0}, "on_each_pair's_order": {"agree": 15, "disagree": 0}}}, "barrier_eV": {"count": 6, "mean": {"r²SCAN": 2.06, "PBEsol": 2.12, "RPBE": 1.96}, "r²SCAN's_range": [0.94, 2.96], "r²SCAN's_standard_error": 0.35, "methods'_agreement_beyond_0.05_eV": {"on_each_member's_sign": {"agree": 6, "disagree": 0}, "on_each_pair's_order": {"agree": 14, "disagree": 0, "too_close_to_tell": 1}}}, "top_over_the_element_eV": {"count": 6, "mean": {"r²SCAN": 4.71, "PBEsol": 4.87, "RPBE": 4.52}, "r²SCAN's_range": [4.12, 5.35], "r²SCAN's_standard_error": 0.17, "methods'_agreement_beyond_0.05_eV": {"on_each_member's_sign": {"agree": 6, "disagree": 0}, "on_each_pair's_order": {"agree": 13, "disagree": 1, "too_close_to_tell": 1}}}}, "voids": [{"cell": 1, "took_the_site_of_a_host_atom": "Nb", "solution_energy_eV": {"r²SCAN": 2.44, "PBEsol": 2.59, "RPBE": 2.39}, "barrier_eV": {"r²SCAN": 2.91, "PBEsol": 2.97, "RPBE": 2.68}, "top_over_the_element_eV": {"r²SCAN": 5.35, "PBEsol": 5.57, "RPBE": 5.07}, "end_over_start_eV": {"r²SCAN": 2.28, "PBEsol": 2.29, "RPBE": 2.04}, "log10_of_the_hop's_rate_per_s": {"100 °C": {"r²SCAN": -26.4, "PBEsol": -27.3, "RPBE": -23.3, "spread": 4.0}, "400 °C": {"r²SCAN": -8.6, "PBEsol": -9.1, "RPBE": -6.9, "spread": 2.2}}, "in_r²SCAN": {"start's_distance_from_the_void_Å": 2.1, "at_the_start": {"neighbours": {"Nb": {"count": 7, "shortest_Å": 2.97, "mean_Å": 3.05}, "Ni": {"count": 7, "shortest_Å": 2.53, "mean_Å": 2.77}}, "charge_e": 0.73, "volume_Å³": 7.1, "moment_μB": 0.0, "atoms_near": "Ni 0.26 -2.05 1.47; Ni -2.72 0.28 -0.26; Ni -0.05 0.74 2.65; Ni -1.52 -0.68 -2.27; Ni 1.04 2.47 -0.87; Ni 1.78 1.80 1.33; Ni 2.08 -1.97 -0.14; Nb -1.49 2.08 -1.50; Nb 0.54 0.53 -2.90; Nb -0.41 -2.79 -1.09; Nb -0.60 2.78 1.06; Nb 2.84 0.71 -0.97; Nb -2.03 -1.40 1.90; Nb 2.33 -0.73 1.95; Ni 2.25 -1.30 -2.30; Ni -2.53 0.98 2.21"}, "host_atoms_displaced_over_1_Å_at_the_start": {"Nb": 2, "Ni": 2}, "rise_in_the_cell's_pressure_on_insertion_GPa": 3.21, "estimated_change_at_a_relaxed_volume_eV": {"solution_energy": -0.2, "barrier": -0.13}, "at_the_top": {"neighbours": {"Nb": {"count": 5, "shortest_Å": 2.92, "mean_Å": 3.19}, "Ni": {"count": 9, "shortest_Å": 2.34, "mean_Å": 2.73}}, "charge_e": 0.72, "volume_Å³": 6.8, "moment_μB": 0.0, "atoms_near": "Ni 0.78 2.19 0.28; Ni -1.24 -2.08 0.00; Ni -1.31 1.24 1.71; Ni 1.00 -1.97 -1.16; Ni -2.03 -0.19 -1.45; Ni 0.97 0.98 2.53; Nb 1.82 0.74 -2.17; Nb 2.70 -1.02 0.70; Ni 0.69 -2.56 1.49; Nb -0.86 -1.07 2.81; Ni 2.94 1.23 0.17; Ni -0.10 2.50 -2.01; Nb -1.68 2.95 -0.07; Nb -3.32 -1.00 0.72"}, "moving_most_across_the_top": "Ni, 2.5 Å from the guest", "at_the_end": {"neighbours": {"Nb": {"count": 5, "shortest_Å": 2.9, "mean_Å": 3.22}, "Ni": {"count": 8, "shortest_Å": 2.41, "mean_Å": 2.58}}, "charge_e": 0.72, "volume_Å³": 6.5, "moment_μB": 0.0}, "jump_Å": 2.14, "neighbours_left_behind": 5, "other_atoms_that_moved_over_1_Å": ["Ni 3.2", "Ni 2.8", "Ni 2.8", "Nb 1.9", "Ni 1.7"], "band": [[0.0, 0.0], [0.2, 0.4], [0.4, 1.39], [0.5, 2.09], [0.7, 2.71], [0.8, 2.86], [1.2, 2.94], [1.7, 3.0], [2.0, 2.85], [2.1, 2.56], [2.1, 2.27]], "other_bands'_tops_eV": ["4.53 (unfinished)"], "moved_with_spin": false, "rise_in_the_cell's_pressure_from_start_to_top_GPa": 0.92}}, {"cell": 1, "solution_energy_eV": {"r²SCAN": 2.7, "PBEsol": 2.83, "RPBE": 2.78}, "barrier_eV": {"r²SCAN": 1.42, "PBEsol": 1.36, "RPBE": 1.14}, "top_over_the_element_eV": {"r²SCAN": 4.12, "PBEsol": 4.18, "RPBE": 3.93}, "end_over_start_eV": {"r²SCAN": 0.0, "PBEsol": 0.03, "RPBE": -0.01}, "log10_of_the_hop's_rate_per_s": {"100 °C": {"r²SCAN": -6.3, "PBEsol": -5.4, "RPBE": -2.6, "spread": 3.7}, "400 °C": {"r²SCAN": 2.5, "PBEsol": 3.0, "RPBE": 4.6, "spread": 2.1}}, "in_r²SCAN": {"start's_distance_from_the_void_Å": 0.5, "at_the_start": {"neighbours": {"Nb": {"count": 6, "shortest_Å": 2.79, "mean_Å": 3.04}, "Ni": {"count": 6, "shortest_Å": 2.3, "mean_Å": 2.43}}, "charge_e": 0.69, "volume_Å³": 6.2, "moment_μB": 0.0, "atoms_near": "Ni 0.33 -2.24 0.40; Ni -1.48 1.09 1.38; Ni 1.62 0.83 -1.59; Ni 1.35 1.73 1.08; Ni -0.91 0.55 -2.25; Ni 0.49 -1.62 -2.05; Nb -2.45 -1.15 -0.65; Nb -0.12 2.77 -0.83; Nb 2.64 -1.26 -0.26; Nb 1.41 -0.75 2.49; Nb -1.81 -1.37 2.29; Nb -2.72 1.96 -0.74"}, "host_atoms_displaced_over_1_Å_at_the_start": {}, "rise_in_the_cell's_pressure_on_insertion_GPa": 2.56, "estimated_change_at_a_relaxed_volume_eV": {"solution_energy": -0.13, "barrier": -0.05}, "at_the_top": {"neighbours": {"Nb": {"count": 5, "shortest_Å": 2.55, "mean_Å": 2.94}, "Ni": {"count": 6, "shortest_Å": 2.28, "mean_Å": 2.55}}, "charge_e": 0.69, "volume_Å³": 6.4, "moment_μB": 0.0, "atoms_near": "Ni -1.09 0.43 -1.95; Ni 1.39 1.44 -1.36; Ni -1.80 -0.15 1.71; Ni 0.46 0.49 2.45; Nb 2.02 -1.49 0.44; Nb -1.89 -1.95 0.13; Nb 0.02 2.67 0.67; Ni 0.09 -2.13 -1.76; Ni 2.34 1.10 1.12; Nb 0.08 -1.98 2.47; Ni -1.46 2.84 -1.20; Nb -3.13 1.56 0.25; Ni 0.32 -3.50 0.20; Ni 3.37 0.26 -1.00"}, "moving_most_across_the_top": "Ni, 2.3 Å from the guest", "at_the_end": {"neighbours": {"Nb": {"count": 7, "shortest_Å": 2.75, "mean_Å": 2.98}, "Ni": {"count": 7, "shortest_Å": 2.34, "mean_Å": 2.74}}, "charge_e": 0.7, "volume_Å³": 6.6, "moment_μB": 0.0}, "jump_Å": 2.12, "neighbours_left_behind": 4, "other_atoms_that_moved_over_1_Å": ["Ni 2.5"], "band": [[0.0, 0.0], [0.4, 0.16], [0.9, 0.61], [1.4, 0.86], [1.9, 0.93], [2.1, 1.22], [2.2, 1.38], [2.3, 1.17], [2.3, 0.62], [2.2, 0.04], [2.1, -0.05]], "other_bands'_tops_eV": ["1.62", "1.61 (unfinished)", "1.74 (unfinished)", "1.79 (unfinished)", "1.79 (unfinished)"], "moved_with_spin": false, "rise_in_the_cell's_pressure_from_start_to_top_GPa": 0.48}}, {"cell": 2, "took_the_site_of_a_host_atom": "Nb", "solution_energy_eV": {"r²SCAN": 3.61, "PBEsol": 3.68, "RPBE": 3.49}, "barrier_eV": {"r²SCAN": 0.94, "PBEsol": 1.03, "RPBE": 0.93}, "top_over_the_element_eV": {"r²SCAN": 4.55, "PBEsol": 4.71, "RPBE": 4.41}, "end_over_start_eV": {"r²SCAN": 0.24, "PBEsol": 0.26, "RPBE": 0.26}, "log10_of_the_hop's_rate_per_s": {"100 °C": {"r²SCAN": 0.1, "PBEsol": -1.0, "RPBE": 0.3, "spread": 1.3}, "400 °C": {"r²SCAN": 6.1, "PBEsol": 5.4, "RPBE": 6.2, "spread": 0.8}}, "in_r²SCAN": {"start's_distance_from_the_void_Å": 1.4, "at_the_start": {"neighbours": {"Nb": {"count": 6, "shortest_Å": 2.64, "mean_Å": 2.79}, "Ni": {"count": 7, "shortest_Å": 2.53, "mean_Å": 2.79}}, "charge_e": 0.69, "volume_Å³": 6.5, "moment_μB": 0.0, "atoms_near": "Ni -1.77 -0.78 -1.63; Ni -2.00 -1.42 0.77; Nb 2.19 0.43 1.41; Nb -2.22 1.50 -0.01; Ni 2.40 -0.35 -1.21; Ni -0.05 2.38 1.35; Nb 1.17 2.30 -1.05; Nb 0.14 -2.73 -0.64; Ni -1.41 0.46 2.41; Nb -0.05 -1.62 2.39; Nb 0.42 -0.21 -2.87; Ni 2.13 -1.87 0.74; Ni -1.25 1.52 -2.53"}, "host_atoms_displaced_over_1_Å_at_the_start": {"Nb": 1, "Ni": 1}, "rise_in_the_cell's_pressure_on_insertion_GPa": 2.75, "estimated_change_at_a_relaxed_volume_eV": {"solution_energy": -0.15, "barrier": -0.09}, "at_the_top": {"neighbours": {"Nb": {"count": 7, "shortest_Å": 2.61, "mean_Å": 3.07}, "Ni": {"count": 6, "shortest_Å": 2.33, "mean_Å": 2.72}}, "charge_e": 0.7, "volume_Å³": 6.8, "moment_μB": 0.0, "atoms_near": "Ni -2.08 -0.44 0.96; Ni -1.69 0.23 -1.68; Ni 2.32 -1.00 0.59; Nb 1.88 1.50 1.00; Nb 1.07 -1.91 -1.56; Ni 2.52 0.50 -1.31; Ni -1.02 1.30 2.42; Nb -1.93 2.26 -0.03; Nb 0.79 -0.67 2.83; Ni -2.28 -2.01 -0.90; Nb 0.56 0.81 -3.03; Nb -1.34 -2.88 1.42; Ni 0.01 3.26 1.26; Ni -0.91 -1.55 -3.00; Ni 1.15 -2.86 1.69; Nb 1.27 3.10 -1.15"}, "moving_most_across_the_top": "the guest", "at_the_end": {"neighbours": {"Nb": {"count": 5, "shortest_Å": 2.44, "mean_Å": 2.9}, "Ni": {"count": 8, "shortest_Å": 2.41, "mean_Å": 2.69}}, "charge_e": 0.7, "volume_Å³": 6.4, "moment_μB": 0.0}, "jump_Å": 2.66, "neighbours_left_behind": 7, "other_atoms_that_moved_over_1_Å": ["Nb 1.8", "Nb 1.8", "Ni 1.6", "Ni 1.4"], "band": [[0.0, 0.0], [0.1, 0.2], [0.2, 0.34], [0.3, 0.43], [0.5, 0.7], [1.0], [1.5, 0.68], [1.9, 0.51], [2.3, 0.28], [2.7, 0.14]], "other_bands'_tops_eV": ["1.12", "1.54", "1.98 (unfinished)", "2.03 (unfinished)"], "moved_with_spin": false, "rise_in_the_cell's_pressure_from_start_to_top_GPa": 0.74}}, {"cell": 2, "took_the_site_of_a_host_atom": "Nb", "solution_energy_eV": {"r²SCAN": 3.08, "PBEsol": 3.17, "RPBE": 2.87}, "barrier_eV": {"r²SCAN": 1.53, "PBEsol": 1.73, "RPBE": 1.71}, "top_over_the_element_eV": {"r²SCAN": 4.61, "PBEsol": 4.9, "RPBE": 4.58}, "end_over_start_eV": {"r²SCAN": 0.69, "RPBE": 0.81}, "log10_of_the_hop's_rate_per_s": {"100 °C": {"r²SCAN": -7.8, "PBEsol": -10.5, "RPBE": -10.2, "spread": 2.7}, "400 °C": {"r²SCAN": 1.7, "PBEsol": 0.2, "RPBE": 0.4, "spread": 1.5}}, "in_r²SCAN": {"start's_distance_from_the_void_Å": 1.9, "at_the_start": {"neighbours": {"Nb": {"count": 4, "shortest_Å": 2.78, "mean_Å": 3.01}, "Ni": {"count": 11, "shortest_Å": 2.53, "mean_Å": 2.81}}, "charge_e": 0.74, "volume_Å³": 6.9, "moment_μB": 0.0, "atoms_near": "Ni 0.24 -0.27 2.51; Ni 1.04 2.07 -1.23; Ni 0.42 -2.06 -1.64; Ni -0.39 -2.44 1.11; Ni 2.24 -0.43 1.47; Nb -1.30 0.05 -2.46; Ni -2.17 -0.76 1.59; Ni -2.12 -1.77 -0.58; Ni -2.76 0.63 -0.48; Ni 1.17 0.14 -2.65; Nb -1.38 1.60 2.17; Ni -1.36 2.37 -1.43; Nb 1.96 2.12 1.08; Nb 2.92 -0.55 -1.04; Ni 2.09 -2.42 0.31"}, "host_atoms_displaced_over_1_Å_at_the_start": {"Nb": 1, "Ni": 2}, "rise_in_the_cell's_pressure_on_insertion_GPa": 3.13, "estimated_change_at_a_relaxed_volume_eV": {"solution_energy": -0.2, "barrier": -0.08}, "at_the_top": {"neighbours": {"Nb": {"count": 5, "shortest_Å": 2.65, "mean_Å": 2.98}, "Ni": {"count": 8, "shortest_Å": 2.33, "mean_Å": 2.67}}, "charge_e": 0.7, "volume_Å³": 6.5, "moment_μB": 0.0, "atoms_near": "Ni -1.46 -0.62 1.70; Ni 0.41 -0.04 -2.40; Ni 2.35 -0.66 -0.32; Ni -0.02 1.73 1.90; Nb -0.82 2.04 -1.48; Ni 2.00 1.50 0.90; Ni -2.56 0.05 -0.77; Nb 0.89 -1.00 2.51; Nb 0.88 -2.52 -1.02; Ni -2.49 1.37 1.18; Nb -1.72 -2.30 -1.22; Ni -0.53 -2.85 1.29; Nb 2.68 1.48 -1.53"}, "moving_most_across_the_top": "Nb, 2.6 Å from the guest", "at_the_end": {"neighbours": {"Nb": {"count": 6, "shortest_Å": 2.65, "mean_Å": 3.04}, "Ni": {"count": 8, "shortest_Å": 2.38, "mean_Å": 2.76}}, "charge_e": 0.7, "volume_Å³": 6.5, "moment_μB": 0.0}, "jump_Å": 2.29, "neighbours_left_behind": 7, "other_atoms_that_moved_over_1_Å": ["Nb 2.5", "Ni 2.4", "Ni 1.7", "Ni 1.5", "Ni 1.2"], "band": [[0.0, 0.0], [0.1, 0.16], [0.2, 0.55], [0.7, 0.94], [1.4, 1.27], [1.7, 1.42], [2.1, 1.46], [2.2, 1.1], [2.2, 0.68], [2.2, 0.6], [2.3, 0.55]], "other_bands'_tops_eV": ["1.48", "1.52", "1.57", "2.04", "2.64 (unfinished)"], "moved_with_spin": false, "rise_in_the_cell's_pressure_from_start_to_top_GPa": 0.59}}, {"cell": 3, "took_the_site_of_a_host_atom": "Nb", "solution_energy_eV": {"r²SCAN": 1.71, "PBEsol": 1.82, "RPBE": 1.56}, "barrier_eV": {"r²SCAN": 2.96, "PBEsol": 2.95, "RPBE": 2.85}, "top_over_the_element_eV": {"r²SCAN": 4.67, "PBEsol": 4.77, "RPBE": 4.41}, "end_over_start_eV": {"r²SCAN": 1.39, "PBEsol": 1.37, "RPBE": 1.32}, "log10_of_the_hop's_rate_per_s": {"100 °C": {"r²SCAN": -27.1, "PBEsol": -26.9, "RPBE": -25.6, "spread": 1.5}, "400 °C": {"r²SCAN": -9.0, "PBEsol": -8.9, "RPBE": -8.2, "spread": 0.8}}, "in_r²SCAN": {"start's_distance_from_the_void_Å": 2.0, "at_the_start": {"neighbours": {"Nb": {"count": 6, "shortest_Å": 3.07, "mean_Å": 3.3}, "Ni": {"count": 10, "shortest_Å": 2.54, "mean_Å": 2.92}}, "volume_Å³": 7.6, "moment_μB": 0.0, "atoms_near": "Ni -0.88 -2.05 -1.21; Ni 2.45 0.52 0.85; Ni -0.62 1.86 1.79; Ni -1.13 -2.17 1.28; Ni -0.40 2.79 -0.41; Ni 2.01 2.09 -0.94; Nb -0.15 1.72 -2.54; Ni 1.75 -1.52 2.03; Ni -2.34 1.54 -1.31; Nb 2.42 -0.07 -1.92; Nb -0.38 -0.43 3.06; Ni 0.19 -0.64 -3.17; Ni 1.39 -2.36 -1.78; Nb -3.13 -0.88 -0.46; Ni -2.76 -0.44 2.07"}, "host_atoms_displaced_over_1_Å_at_the_start": {"Nb": 1, "Ni": 3}, "rise_in_the_cell's_pressure_on_insertion_GPa": 3.4, "estimated_change_at_a_relaxed_volume_eV": {"solution_energy": -0.24, "barrier": -0.01}, "at_the_top": {"neighbours": {"Nb": {"count": 7, "shortest_Å": 2.74, "mean_Å": 3.23}, "Ni": {"count": 7, "shortest_Å": 2.26, "mean_Å": 2.68}}, "charge_e": 0.72, "volume_Å³": 6.8, "moment_μB": 0.0, "atoms_near": "Ni -2.07 0.30 0.84; Ni 1.26 -0.85 -1.87; Ni -1.27 1.73 -1.26; Ni 1.52 0.82 1.93; Nb 0.96 -2.57 0.00; Ni 0.57 2.67 0.40; Nb 3.03 -0.06 0.11; Ni -2.62 -0.38 -1.65; Nb 1.68 1.85 -1.90; Ni -0.75 -2.47 -1.81; Nb 0.24 -1.01 3.06; Nb -0.83 1.85 2.58; Nb -0.74 -0.72 -3.44"}, "moving_most_across_the_top": "Nb, 2.7 Å from the guest", "at_the_end": {"neighbours": {"Nb": {"count": 5, "shortest_Å": 2.84, "mean_Å": 3.08}, "Ni": {"count": 9, "shortest_Å": 2.44, "mean_Å": 2.76}}, "charge_e": 0.74, "volume_Å³": 7.0, "moment_μB": 0.0}, "jump_Å": 3.54, "neighbours_left_behind": 11, "other_atoms_that_moved_over_1_Å": ["Nb 2.7", "Ni 2.5", "Ni 2.4", "Nb 2.2", "Ni 1.6", "Ni 1.5", "Nb 1.0"], "band": [[0.0, 0.0], [0.5, 0.69], [0.8, 1.43], [1.3, 2.1], [1.6, 2.53], [2.2, 2.98], [3.0, 2.03], [3.0, 2.69], [3.1, 2.86], [3.4, 2.01], [3.5, 1.29]], "other_bands'_tops_eV": ["3.04", "3.52 (unfinished)"], "moved_with_spin": false, "rise_in_the_cell's_pressure_from_start_to_top_GPa": 0.09}}, {"cell": 3, "took_the_site_of_a_host_atom": "Ni", "solution_energy_eV": {"r²SCAN": 2.37, "PBEsol": 2.43, "RPBE": 2.31}, "barrier_eV": {"r²SCAN": 2.59, "PBEsol": 2.66, "RPBE": 2.43}, "top_over_the_element_eV": {"r²SCAN": 4.96, "PBEsol": 5.09, "RPBE": 4.74}, "end_over_start_eV": {"r²SCAN": 0.57, "PBEsol": 0.62, "RPBE": 0.54}, "log10_of_the_hop's_rate_per_s": {"100 °C": {"r²SCAN": -22.0, "PBEsol": -23.1, "RPBE": -20.0, "spread": 3.1}, "400 °C": {"r²SCAN": -6.2, "PBEsol": -6.8, "RPBE": -5.1, "spread": 1.7}}, "in_r²SCAN": {"start's_distance_from_the_void_Å": 1.4, "at_the_start": {"neighbours": {"Nb": {"count": 7, "shortest_Å": 2.7, "mean_Å": 2.89}, "Ni": {"count": 8, "shortest_Å": 2.71, "mean_Å": 2.98}}, "charge_e": 0.71, "volume_Å³": 7.0, "moment_μB": 0.0, "atoms_near": "Nb 0.01 -1.75 2.06; Ni 1.32 0.26 -2.35; Nb -1.72 1.94 0.86; Ni 0.04 0.67 2.77; Nb 2.10 -1.83 -0.71; Nb -0.50 -1.75 -2.25; Ni -1.92 -2.13 0.39; Ni 2.83 0.64 -0.49; Nb -1.18 1.30 -2.39; Ni -2.13 -0.27 2.05; Nb 0.99 2.63 -1.16; Nb 1.66 2.17 1.37; Ni 2.18 -0.27 2.13; Ni -2.71 -0.66 -1.33; Ni -0.01 -3.30 -0.32"}, "host_atoms_displaced_over_1_Å_at_the_start": {"Ni": 2}, "rise_in_the_cell's_pressure_on_insertion_GPa": 2.79, "estimated_change_at_a_relaxed_volume_eV": {"solution_energy": -0.16, "barrier": -0.11}, "at_the_top": {"neighbours": {"Nb": {"count": 7, "shortest_Å": 2.88, "mean_Å": 3.13}, "Ni": {"count": 7, "shortest_Å": 2.26, "mean_Å": 2.62}}, "charge_e": 0.71, "volume_Å³": 6.4, "moment_μB": 0.0, "atoms_near": "Ni -0.88 0.01 -2.08; Ni -0.02 0.53 2.28; Ni 0.83 -2.25 0.11; Ni -2.15 0.05 1.14; Ni -0.92 2.42 -1.10; Nb 0.83 2.62 0.86; Nb 1.56 -1.03 -2.26; Ni -1.95 -2.21 0.20; Nb 2.90 0.61 -0.03; Ni -0.44 -2.48 -1.82; Nb 2.25 -1.07 1.97; Nb 1.19 2.00 -2.22; Nb -0.70 -2.01 2.62; Nb -3.02 1.16 -1.03"}, "moving_most_across_the_top": "Ni, 3.7 Å from the guest", "at_the_end": {"neighbours": {"Nb": {"count": 6, "shortest_Å": 2.87, "mean_Å": 3.15}, "Ni": {"count": 8, "shortest_Å": 2.45, "mean_Å": 2.59}}, "charge_e": 0.72, "volume_Å³": 6.5, "moment_μB": 0.0}, "jump_Å": 2.76, "neighbours_left_behind": 9, "other_atoms_that_moved_over_1_Å": ["Ni 2.8", "Nb 2.6", "Ni 2.4", "Ni 1.3"], "band": [[0.0, 0.0], [0.2, 0.3], [0.9, 1.34], [1.6, 2.47], [2.2, 2.47], [2.4, 2.56], [2.5, 1.96], [2.6, 1.02], [2.8, 0.57], [2.8, 0.77], [2.8, 0.54]], "other_bands'_tops_eV": ["2.69", "3.11 (unfinished)", "4.52 (unfinished)"], "moved_with_spin": false, "rise_in_the_cell's_pressure_from_start_to_top_GPa": 0.81}}], "run_times": ["a search for paths on the learned potential PET-MAD-S 1.6 (101 atoms): 3,995 s on 16 vCPUs (AMD EPYC).", "r²SCAN relaxations and elastic bands in our DFT code, for a guest in a void, 11 runs (101 atoms): 21 to 109 s each on one H100.", "searches for saddles and their ends with a learned potential, and not DFT, 6 runs (101 atoms): 4 to 39 s each on one shared H100.", "searches for lower electronic states, and single points in r²SCAN, PBEsol and RPBE, in our DFT code, 6 runs (101 atoms): 113 to 133 s each on one H100.", "r²SCAN relaxation of an element's crystal in our DFT code (1 atoms): 8 s on 8 vCPUs (AMD EPYC).", "PBEsol relaxation of an element's crystal in our DFT code (1 atoms): 6 s on 8 vCPUs (AMD EPYC).", "RPBE relaxation of an element's crystal in our DFT code (1 atoms): 7 s on 8 vCPUs (AMD EPYC).", "searches for lower electronic states, and single points in r²SCAN, PBEsol and RPBE, in our DFT code, 3 runs (100 atoms): 40 to 52 s each on one H200."]}